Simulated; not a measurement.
{"formula": "MgAg3Au2", "space_group": "R32", "property": "Bader charges", "method": {"name": "r²SCAN, with Bader's analysis of the density", "program": "our DFT code", "known_error": "In our tests on over 100 crystals, our DFT code's and VASP's mean charges of an element differed by 0.01 e in the median, and by about 0.3 e at most, in perchlorates, where our DFT code's match a calculation with all the electrons."}, "notes": ["A Bader charge is not an oxidation state: in a salt it's usually smaller, and in an alloy it also counts how the atoms share the space.", "Our own script averages the atoms' charges, and gives any maximum of the density on a bond between two like atoms of a non-metal or metalloid to those atoms.", "Electrons between the atoms, as in an electride, count as an atom's unless the density has a maximum there.", "The values leave out spin–orbit coupling."], "values": {"mean_charges_e": {"Mg": 1.61, "Ag": -0.08, "Au": -0.68}, "mean_basin_volumes_Å3": {"Mg": 5.9, "Ag": 18.0, "Au": 22.2}}, "structure": {"cell": {"a": 4.998, "c": 14.457}, "sites": [["Mg", "3a", 0, 0, 0], ["Ag", "9e", 0.6692, 0, 0.5], ["Au", "6c", 0, 0, 0.3316]], "relaxed_in": "r²SCAN", "starting_structure": "a calculated one, made by putting other elements into a structure from the Materials Project or the Crystallography Open Database and relaxing it with the learned potential PET-OMat"}, "ground_state": {"method": "r²SCAN", "program": "our DFT code", "energy_above_hull_meV_per_atom": 34, "magnetic_order": "none"}, "run_times": {"this_property": ["Our DFT code, r²SCAN single point with Bader charges (6 atoms, 800 k-points): 21 s on 4 vCPUs (AMD EPYC)."]}}